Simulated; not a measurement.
{"material": "4 layers of GaSe, stacked as AbbA CaaC AccA CbbC", "series": ["4 layers of GaSe: the stacking changes"], "method": "Plane-wave PAW DFT in VASP, with static nuclei and a dipole correction, for a free-standing stack. It's relaxed in r²SCAN+rVV10 at 480 eV and 12×12 k-points, and again in each of rev-vdW-DF2, optB86b-vdW and LDA, on that method's own lattice. The lattice is the lone layer's. HSE06-D3(BJ) gives single points on the r²SCAN+rVV10 structures, at 350 eV and 6×6 k-points. Levels are generalised Kohn–Sham ones, on the mesh and the lines of symmetry, or for HSE06 on its mesh and at the main method's edges and valleys. Spin–orbit coupling is left out unless it's named, and starts with spin were tried in r²SCAN+rVV10. Each layer's type of structure is assumed, and it may never have been made in that form. The stacking is chosen, and keeps its threefold symmetry. It needn't be the lowest. The FFT grids are set by hand, so that compared runs share them, and VASP warns wherever one is under its accurate size.", "definitions": "A stacking's letters are its planes' sites from the bottom, with capitals for the anions and a space between layers. Two layers are parallel if the sites run the same way from the first plane of each to its second. The binding energy is against the layers alone on the same lattice, per area of one interface, and a spacing is between the facing planes of atoms. The potential's step is the electrostatic potential in the vacuum above less that below, and so is positive where the dipole points up. An electron's vacuum level is that much higher below than above. The polarisation is the dipole per area, which is ε₀ times the step. The moved electrons are those that cross the middle of a gap as the layers are put together.", "known_errors": ["Against measurements, r²SCAN+rVV10's mean absolute error, as a share of their mean, is 16% for the steps of BN's and four dichalcogenides' parallel stacks of 2 to 6 layers (chiefly Wang et al., arXiv:2108.07659, and Cao et al., arXiv:2407.20303; 14 values, mostly too low; 18% in changes between like cases, with 13 of 16 the right way; mark met); 0.3% for hexagonal layers' lattice constants, against their bulk crystals' (11 values, mostly too high; 2.2% in changes between like cases, with 53 of 53 the right way; mark met); 1.6% for the distances between layers' middles, against their bulk crystals' (13 values, mostly too high; 3.4% in changes between like cases, with 67 of 67 the right way; mark met). The marks are our own, and were set beforehand.", "r²SCAN+rVV10's steps are 10% off measured ones in bilayers and 20% in thicker stacks, for BN and dichalcogenides. It puts MoS₂'s above those of WS₂, MoSe₂ and WSe₂, where the one study of all four puts it lowest.", "The LDA has no long-range dispersion. Its binding energies in an early sample of bilayers differ from r²SCAN+rVV10's by 34% (144 cases, mostly below, and 50% at worst).", "Band edges and gaps weren't checked against measurements. These methods' gaps, HSE06's included, are usually under a free layer's quasiparticle gap."], "layers": [{"layer": "GaSe", "structure": "of GaSe's type", "r²SCAN+rVV10": {"own_lattice_constant_A": 3.751, "strain_percent": 0.0, "size_of_its_own_step_V": 0.0}}], "each_layer_against_the_one_below": ["parallel", "antiparallel", "parallel"], "lattice_constant_A": {"r²SCAN+rVV10": 3.751, "rev-vdW-DF2": 3.783, "optB86b-vdW": 3.773, "LDA": 3.706}, "binding_energy_meV_per_A2": {"r²SCAN+rVV10": 15.02, "LDA": 8.85}, "spacings_from_the_bottom_A": {"r²SCAN+rVV10": [3.31, 3.329, 3.31], "rev-vdW-DF2": [3.206, 3.243, 3.206], "optB86b-vdW": [3.208, 3.243, 3.208], "LDA": [3.098, 3.146, 3.098]}, "potential's_step_mV": {"r²SCAN+rVV10": 0.0, "rev-vdW-DF2": 0.0, "optB86b-vdW": 0.0, "LDA": 0.0, "HSE06-D3(BJ)": 0.0}, "methods_agree_on_its_sign": "too small to tell", "polarisation_pC_per_m": {"r²SCAN+rVV10": 0.0, "rev-vdW-DF2": 0.0, "optB86b-vdW": 0.0, "LDA": 0.0, "HSE06-D3(BJ)": 0.0}, "rise_of_the_mean_potential_at_the_atoms_from_each_layer_to_the_next_mV": {"r²SCAN+rVV10": [25.6, 0.0, -25.6], "rev-vdW-DF2": [37.9, 0.0, -37.9], "rev-vdW-DF2 with spin–orbit coupling": [38.0, 0.0, -38.0], "optB86b-vdW": [36.0, 0.0, -36.0], "LDA": [42.2, 0.0, -42.2], "HSE06": [23.9, 0.0, -23.9]}, "electrons_moved_up_across_each_gap_1e12_per_cm2": {"r²SCAN+rVV10": [-0.72, 0.0, 0.72]}, "gap_eV": {"r²SCAN+rVV10": 1.722, "rev-vdW-DF2": 1.035, "rev-vdW-DF2 with spin–orbit coupling": 1.017, "optB86b-vdW": 1.123, "LDA": 1.212, "HSE06": 2.135}, "valence_and_conduction_edges_against_the_vacuum_above_eV": {"r²SCAN+rVV10": [-5.51, -3.788], "rev-vdW-DF2": [-5.448, -4.413], "rev-vdW-DF2 with spin–orbit coupling": [-5.426, -4.409], "optB86b-vdW": [-5.417, -4.294], "LDA": [-5.359, -4.147], "HSE06": [-5.744, -3.609]}, "their_places": {"r²SCAN+rVV10": ["0.07 of the way from Γ to K, with 15%, 35%, 35% and 15% on the layers from the bottom", "Γ, with 19%, 31%, 31% and 19% on the layers from the bottom"], "rev-vdW-DF2 with spin–orbit coupling": ["0.11 of the way from Γ to K, with 16%, 34%, 34% and 16% on the layers from the bottom", "Γ, with 21%, 29%, 29% and 21% on the layers from the bottom"], "HSE06": ["0.08 of the way from Γ to M, with 14%, 36%, 36% and 14% on the layers from the bottom", "Γ, with 19%, 31%, 31% and 19% on the layers from the bottom"]}, "r²SCAN+rVV10_structure": {"cell_A": [[3.2484, -1.8754, 0.0], [3.2484, 1.8754, 0.0], [0.0, 0.0, 43.0]], "fractional_positions": {"Se": "0.0000 0.0000 0.1630; 0.0000 0.0000 0.2737; 0.6667 0.6667 0.3506; 0.6667 0.6667 0.4613; 0.0000 0.0000 0.5387; 0.0000 0.0000 0.6494; 0.6667 0.6667 0.7263; 0.6667 0.6667 0.8370", "Ga": "0.3333 0.3333 0.1901; 0.3333 0.3333 0.2466; 0.0000 0.0000 0.3777; 0.0000 0.0000 0.4343; 0.6667 0.6667 0.5657; 0.6667 0.6667 0.6223; 0.3333 0.3333 0.7534; 0.3333 0.3333 0.8099"}}, "run_times": ["r²SCAN+rVV10 relaxation in VASP, 2 runs (4 atoms): 342 to 407 s each on 8 vCPUs (AMD EPYC).", "r²SCAN+rVV10 relaxation in VASP (16 atoms): 2,273 s on 32 vCPUs (AMD EPYC).", "r²SCAN+rVV10 relaxation in VASP (4 atoms): 218 s on 16 vCPUs (AMD EPYC).", "r²SCAN+rVV10 single point and bands in VASP (16 atoms): 579 s on 32 vCPUs (AMD EPYC).", "rev-vdW-DF2 relaxation in VASP, 2 runs (4 atoms): 113 to 240 s each on 8 vCPUs (Intel Xeon).", "rev-vdW-DF2 relaxation in VASP (16 atoms): 1,260 s on 16 vCPUs (AMD EPYC).", "rev-vdW-DF2 single point and bands in VASP (16 atoms): 323 s on 32 vCPUs (AMD EPYC).", "rev-vdW-DF2 single point and bands with spin–orbit coupling in VASP (16 atoms): 1,488 s on 32 vCPUs (AMD EPYC).", "optB86b-vdW relaxation in VASP, 2 runs (4 atoms): 100 to 213 s each on 8 vCPUs (AMD EPYC, Intel Xeon).", "optB86b-vdW relaxation in VASP (16 atoms): 901 s on 16 vCPUs (AMD EPYC).", "optB86b-vdW single point and bands in VASP (16 atoms): 417 s on 32 vCPUs (AMD EPYC).", "LDA relaxation in VASP, 2 runs (4 atoms): 64 to 106 s each on 8 vCPUs (AMD EPYC, Intel Xeon).", "LDA relaxation in VASP (16 atoms): 539 s on 16 vCPUs (AMD EPYC).", "LDA single point and bands in VASP (16 atoms): 226 s on 32 vCPUs (AMD EPYC).", "r²SCAN+rVV10 single points with spin in VASP (16 atoms): 1,839 s on 32 vCPUs (AMD EPYC).", "r²SCAN+rVV10 single points of the layers, together and alone, in VASP (16 atoms): 884 s on 32 vCPUs (Intel Xeon).", "HSE06-D3(BJ) single point in VASP (16 atoms): 1,846 s on 32 vCPUs (AMD EPYC)."]}